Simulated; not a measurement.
{"formula": "RbBaUBr6", "space_group": "P-31c", "property": "orbital make-up of the electronic states", "method": {"name": "r²SCAN+U (U = 1 eV on uranium), with Löwdin's projections of the states", "program": "dft", "known_error": "We haven't tested it with a U on an f shell, and without a U another choice of orbitals often changes a share by 10 to 60% of itself, and typically moves a centre by 0.1 eV, or by 0.3 for an early metal's d and 0.7 for a metal's p."}, "notes": ["The DFT code projects the states on free atoms' orbitals, made orthogonal by Löwdin's method, and our own script averages over energy, so counts and shares are approximate.", "A shell's centre is the mean energy of the middle 80% of its filled states, over all its element's atoms, and its marks are the means around their 10% and 90% points. Its count includes its share of the bonds, so a formally empty shell has one too.", "Energies are from the valence-band top, and states are counted down to −12 eV, or −17 for Rb 4p, Ba 5p, U 6d and Br 4p. A shell may have gaps between its marks, so its centre is a mean and needn't be a level. Weight in a distant band can pull a mark far out, and the centre too.", "The U lowers the filled states of the shell that it acts on and raises the empty ones, so these figures depend on its size.", "In reality the 5f states of U are much changed by spin–orbit coupling and by correlation, which are left out, so their figures are only a rough guide.", "The shares of the highest filled and the lowest empty state are means over any states that are degenerate with them. Those within 0.3 eV can differ, since a flatter band nearby can outweigh that state.", "The rest of the states lies in shells that aren't named, such as most elements' outer s, or in no orbital, as between the atoms. Most metals' empty p shells aren't projected on, so their neighbours' counts and shares take in part of that weight.", "The empty d shell of Ba is projected on for the shares, and not for the counts.", "The d shells of Ba and U are wide enough to take in part of the neighbours' states, so their weight in the filled states can be too high.", "These states are calculated without spin–orbit coupling, which would split Ba 5p, Br 4p and Rb 4p.", "The remaining notes are on the crystal's structure and ground state.", "The ground state's moments on uranium are the spins alone, without the orbital moments that spin–orbit coupling brings. The real moments on uranium, and their order, may be quite different, or they may vanish.", "In our tests on UO₂, CeO₂ and CeF₃, the gap in r²SCAN+U was about 1 to 3 eV too narrow (against the measured gaps in Chen and Kaltsoyannis, J. Phys. Chem. C 126, 11426, 2022; Lukens et al., Chemical Science, 2023; and Itoh et al., Journal of Luminescence, 2009).", "With spin–orbit coupling a gap in r²SCAN+U is usually too narrow, so it needn't be nearer the real one than the gap without.", "r²SCAN+U can choose the wrong magnetic order, or give one to a crystal that really has none."], "caution": "The crystal's structure or ground state is in some doubt; see the notes after the results.", "structure": {"cell": {"a": 8.119, "c": 13.901}, "sites": [["Rb", "2b", 0, 0, 0], ["Ba", "2c", "1/3", "2/3", 0.25], ["U", "2d", "2/3", "1/3", 0.25], ["Br", "12i", 0.0276, 0.3781, 0.6304]], "relaxed_in": "r²SCAN+U (U = 1 eV on uranium)", "starting_structure": "a calculated one from the Alexandria database"}, "values": {"filled_shells": {"Rb 4p": {"electrons_per_atom": 6.0, "centre_eV": -11.37, "lower_mark_eV": -11.4, "upper_mark_eV": -11.3}, "Ba 5p": {"electrons_per_atom": 6.0, "centre_eV": -13.42, "lower_mark_eV": -14.0, "upper_mark_eV": -13.4}, "U 6d": {"electrons_per_atom": 1.7, "centre_eV": null, "lower_mark_eV": null, "upper_mark_eV": -3.3}, "U 5f": {"electrons_per_atom": 3.2, "centre_eV": -0.07, "lower_mark_eV": -1.8, "upper_mark_eV": 0.0}, "Br 4p": {"electrons_per_atom": 5.6, "centre_eV": -3.25, "lower_mark_eV": -4.0, "upper_mark_eV": -2.7}}, "shares_within_0.3_eV_of_the_valence_band_top_percent": {"U 5f": 95, "Br 4p": 4}, "shares_within_0.3_eV_of_the_conduction_band_bottom_percent": {"U 5f": 71, "U 6d": 14, "Ba 5d": 7, "Br 4p": 5, "the rest": 4}, "shares_of_the_highest_filled_state_percent": {"U 5f": 95, "Br 4p": 5}, "shares_of_the_lowest_empty_state_percent": {"U 5f": 47, "U 6d": 27, "Ba 5d": 16, "Br 4p": 5, "the rest": 5}, "other_spins_edge_below_the_valence_band_top_eV": 2.51, "other_spins_edge_above_the_conduction_band_bottom_eV": 0.29, "top_and_bottom_have_opposite_spins": false}, "ground_state": {"method": "r²SCAN+U", "program": "dft", "energy_above_hull_meV_per_atom": 54, "magnetic_order": "ferromagnetic", "kind_of_order_is_decided_in_this_method": false}, "notes_on_the_results": {"notes": ["Part of U 6d lies far down, among the s bands, which pull its lower mark down to −15.5 eV, and can pull its centre too, which comes out at −5.31 eV, so neither is given as a value.", "The highest energy at which Rb 4p holds most of the states is −11.34 eV, and the next band begins 6.90 eV above that. The highest energy at which Ba 5p holds most of the states is −13.34 eV, and the next band begins 1.95 eV above that.", "The remaining notes are on the crystal's structure and ground state.", "The magnetic order is undecided, since the lowest states are too close to rank with confidence. The spins lie 8.1 Å or more apart and hardly couple, so they would be paramagnetic at all but the lowest temperatures.", "The electrons with a U may settle in several states, and this is the lowest that a search found in this cell."]}, "run_times": {"this_property": ["r²SCAN+U single point with density of states, 2 runs (18 atoms, 48 k-points, 256-point k-mesh for the density of states, spin-polarised): 57 s to 2.5 min each on 16 vCPUs.", "Of these, the runs added for the analysis of the shells (methods run: r²SCAN+U) used 15 vCPU-minutes.", "Of these, the runs added for the analysis of the band edges (methods run: r²SCAN+U) used 40 vCPU-minutes.", "A calculation may also rest on runs that weren't added for it."]}}